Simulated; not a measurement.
{"formula": "RbAgF3", "space_group": "I4/mcm", "property": "Bader charges", "method": {"name": "r²SCAN, with Bader's analysis of the density", "program": "our DFT code", "known_error": "In our tests on over 100 crystals, our DFT code's and VASP's mean charges of an element differed by 0.01 e in the median, and by about 0.3 e at most, in perchlorates, where our DFT code's match a calculation with all the electrons."}, "notes": ["A Bader charge is not an oxidation state: in a salt it's usually smaller, and in an alloy it also counts how the atoms share the space.", "Our own script averages the atoms' charges, and gives any maximum of the density on a bond between two like atoms of a non-metal or metalloid to those atoms.", "Electrons between the atoms, as in an electride, count as an atom's unless the density has a maximum there."], "caution": "The crystal's structure or ground state is in some doubt; see the notes after the results.", "values": {"mean_charges_e": {"Rb": 0.92, "Ag": 1.21, "F": -0.71}, "mean_basin_volumes_Å3": {"Rb": 24.9, "Ag": 14.2, "F": 14.5}}, "structure": {"cell": {"a": 6.179, "c": 8.664}, "sites": [["Rb", "4a", 0, 0, 0.25], ["Ag", "4d", 0, 0.5, 0], ["F", "4b", 0, 0.5, 0.25], ["F", "8h", 0.2415, 0.7415, 0]], "relaxed_in": "r²SCAN", "starting_structure": "a measured one from the Crystallography Open Database"}, "ground_state": {"method": "r²SCAN", "program": "our DFT code", "energy_above_hull_meV_per_atom": 0, "magnetic_order": "none"}, "notes_on_the_results": {"notes": ["The remaining notes are on the crystal's structure and ground state.", "By the formula's charges, there are holes on its Ag or its anions, which r²SCAN may spread too far. So the real crystal may have moments or a gap, as most other salts with such holes do in our calculations."]}, "run_times": {"this_property": ["Our DFT code, r²SCAN single point with Bader charges (10 atoms, 8×8×8 k-mesh): 13 s on 4 vCPUs (AMD EPYC)."]}}